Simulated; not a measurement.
{"property": "core-level binding energies and their shifts (XPS)", "surface": "bare AlN(10-10)", "species": "What this step leaves on the surface.", "step": "Dissociative adsorption, on bare AlN(10-10): N₂H₄ dissociates at a bond to H", "equation": "N₂H₄ → NHNH₂* + H*", "notation": "A star marks what is bound to the surface.", "molecules": ["N₂H₄, hydrazine"], "structure_from": "r²SCAN+rVV10 in our DFT code relaxed it, after a search with a learned potential. In that functional the step's energy is -3.69 eV, where a negative one is downhill. That doesn't show that the step occurs, and the product may have lower forms.", "series": ["Core levels after a step on several surfaces: N₂H₄ dissociates at a bond to H, changing the surface", "Core levels after a step on bare AlN(10-10): HY dissociates at a bond to H, changing the molecule HY"], "slab": "The slab was cut from the bulk crystal, with 4 bilayers and a bare, relaxed back. The lowest 2 are held. Here its cell has 48 Al, 50 N and 4 H in all, on 0.93 nm², which makes 1.08 of the added species per nm².", "definition": "A binding energy is the energy that takes one electron out of that atom's core shell, with the other electrons relaxed and the nuclei held, as in the main line of an X-ray photoelectron spectrum (XPS). It counts from the clean face's vacuum level, with the substrate's own lines held where they are on the clean face, as spectra are aligned in practice. A measured spectrum counts from the sample's Fermi level, and so lies several eV lower, so it's the distances between the lines here, the substrate's included, that compare with one. A shift is this line less the other, so that a positive one is a higher binding energy. Its initial-state part is the change in the depth of the shell's Kohn–Sham level without a hole, and its final-state part is the rest, which is negative where the hole is better screened. Satellites, multiplets and vibrations are left out.", "method": "Plane-wave PAW DFT in VASP 6.6.1, in r²SCAN, HSE06 and PBEsol, all on that one structure, with a cutoff of 450 eV, real-space projectors, Gaussian smearing of 0.05 eV, the Γ point, and the Coulomb kernel cut off across the vacuum. The PAW files are Al_GW, N_GW and H. Each energy is the difference of two self-consistent total energies, with and without the hole (ΔSCF). The hole is spherical and has no spin, and the rest of the core is frozen. The runs have no spin. The electron leaves the slab. Our own classical correction turns the thin slab, with a hole in every cell, into a thick solid with one hole. It treats the hole as a charge in a layered dielectric (after Komsa and Pasquarello, Phys. Rev. Lett. 110, 095505, 2013), whose permittivity is the slab's own answer to a field in r²SCAN. With a hole the bands' fillings are held, with few or no empty bands, so VASP's warnings of too few bands and of their order are expected. The energy is minimised until a step gains under 3 meV, or for at most 16 steps (twice, if those still gain over 30), in PBEsol from the ground state's orbitals, and then in each other functional from the last one's. That aims at the state which grows out of the ground state, though where the hole pulls an empty level down, electrons can drift into it. Charges are Bader's, from critic2, and count the hole's own. They're only a rough guide to a shift, since a hole makes its atom's basin swell, and the border between two atoms of one element moves easily. So a species' gain of Bader electrons overstates what the hole draws from the slab, most of all where its atom is bonded to the surface. A bond here is a distance within about 0.4 Å of the sum of two covalent radii.", "scale": "The calculation gives only differences, so each functional is made to match one measured line of each element, which no shift depends on: N 1s at 405.52 eV in NH3 gas (as given by Jana and Herbert, 2023); Al 2p3/2 at 72.7 eV from the Fermi level in aluminium (as given by Preobrajenski et al., 2021), with HSE06 made to match r²SCAN on AlCl3 gas instead. ", "known_errors": "Our lab check was on OH, water and small molecules on oxides, half of them on TiO₂. r²SCAN missed 14 measured shifts between two lines of one element in one sample by 0.30 eV on average, or 11% of their mean size (HSE06 by 0.31 eV and PBEsol by 0.29 eV), and by 1.1 at most, and had the right sign in 14 of the 14 of 0.2 eV or more. It missed 4 distances between lines of unlike elements by 0.34 eV on average, or 0.16% (HSE06 by 0.26 eV and PBEsol by 0.53 eV), and by 0.5 at most. That met our own marks. It had no case like this one, with such a species on this sort of substrate, so these values' errors may be larger. The scale of Al is set in a metallic crystal, and carries over to other materials less well. On such scales r²SCAN's binding energies of gases were off from measurements by -0.1 to +0.1 eV for Sn, -1.2 to -0.3 eV for Ti, -1.1 to -0.3 eV for Cr, +0.3 to +0.4 eV for Fe and +0.2 to +0.9 eV for Co (at most 0.3%), and no other element was tested. A distance between such a line and another element's has that error too, and shifts between like compounds should be surer. On the molecules by which we chose the PAW files, r²SCAN's shifts differed on average from those of all-electron PySCF, whose whole core relaxes, by 0.04 eV for N (1%; 8 molecules; 0.02 eV in the final-state part alone) and 0.15 eV for Al (6%; 6 molecules; 0.09 eV in the final-state part alone). In tests on a few insulators and semiconductors, a line moved by 0.03 eV on average and 0.16 at most with the holes twice as far apart, at the same coverage (21 holes, in PBEsol); by 0.03 eV on average and 0.10 at most with a thicker slab (9 holes, in PBEsol); by 0.01 eV on average and 0.08 at most with a finer k-mesh (15 holes, in PBEsol); by 0.03 eV on average and 0.13 at most with a cutoff of 600 eV and exact projectors (9 holes, in r²SCAN). Between our thin slabs of one compound, the distance of the substrate's own lines from each other varies by up to about 0.4 eV (0.7 in SrTiO₃). No shift of a surface species from a free molecule was checked against measurements, and such a one also has the error of the face's vacuum level. The lines are for this coverage, and include the field of the species in the other cells. In three PBEsol tests outside metals, a quarter of the coverage moved a line by 0.14 to 0.37 eV, or 14 to 27% of the species' change to the vacuum level. A line also depends on its structure: bonds 0.02 Å shorter moved one molecule's Hf 4f by 0.22 eV.", "substrate": {"about": "Its own lines are of a hole on one atom near the clean slab's middle, which is only 4 Å under its outermost atoms, moved by their initial-state shifts to the mean of that element's atoms there.", "binding_energy_eV": {"Al 2p3/2": {"r²SCAN": 77.53, "HSE06": 77.4, "PBEsol": 77.48}, "N 1s": {"r²SCAN": 401.11, "HSE06": 401.12, "PBEsol": 401.35}}, "electronic_permittivity_in_the_slab's_middle_in_r²SCAN": 4.4, "change_of_the_vacuum_level_from_the_clean_face's_in_r²SCAN_eV": -0.66}, "lines": [{"line": "N 1s", "atom": "N1", "which_is": "N in H3N2, bonded to 2 H and N, and to Al of the surface", "atoms_like_it_with_itself": 1, "bond_lengths_ang": {"H": [1.02, 1.03], "N": [1.47], "surface Al": [2.02]}, "hydrogen_bonds": ["donated to N, 2.26 Å from the H"], "height_over_the_clean_face's_outermost_heavy_atom_ang": 1.7, "binding_energy_eV": {"r²SCAN": 405.73, "HSE06": 405.75, "PBEsol": 405.78}, "shifts": [{"from": "the substrate's own line", "eV": {"r²SCAN": 4.62, "HSE06": 4.63, "PBEsol": 4.43}, "initial-state_part_in_r²SCAN_eV": 3.4, "final-state_part_in_r²SCAN_eV": 1.22}, {"from": "free N2H4's N bonded to 2 H and N", "eV": {"r²SCAN": -0.23, "HSE06": -0.24, "PBEsol": -0.22}, "initial-state_part_in_r²SCAN_eV": 1.89, "final-state_part_in_r²SCAN_eV": -2.12}], "in_r²SCAN": {"bader_charge_without_and_with_the_hole_e": [-1.03, -1.09], "species'_gain_of_bader_electrons_with_the_hole": 0.22, "correction_for_the_hole's_images_already_included_eV": 3.58}}, {"line": "N 1s", "atom": "N2", "which_is": "N in H3N2, bonded to H and N, and to Al of the surface", "atoms_like_it_with_itself": 1, "bond_lengths_ang": {"H": [1.01], "N": [1.47], "surface Al": [1.89]}, "height_over_the_clean_face's_outermost_heavy_atom_ang": 1.8, "binding_energy_eV": {"r²SCAN": 403.57, "HSE06": 403.59, "PBEsol": 403.68}, "shifts": [{"from": "the substrate's own line", "eV": {"r²SCAN": 2.46, "HSE06": 2.47, "PBEsol": 2.33}, "initial-state_part_in_r²SCAN_eV": 1.27, "final-state_part_in_r²SCAN_eV": 1.19}, {"from": "free N2H4's N bonded to 2 H and N", "eV": {"r²SCAN": -2.39, "HSE06": -2.4, "PBEsol": -2.32}, "initial-state_part_in_r²SCAN_eV": -0.24, "final-state_part_in_r²SCAN_eV": -2.15}], "in_r²SCAN": {"bader_charge_without_and_with_the_hole_e": [-1.08, -0.94], "species'_gain_of_bader_electrons_with_the_hole": 0.2, "correction_for_the_hole's_images_already_included_eV": 3.6}}, {"line": "Al 2p3/2", "atom": "Al3", "which_is": "surface Al bonded to 3 N, and to N of the species", "atoms_like_it_with_itself": 2, "bond_lengths_ang": {"N": [1.8, 1.87, 1.9], "species N": [2.02]}, "height_over_the_clean_face's_outermost_heavy_atom_ang": 0.0, "binding_energy_eV": {"r²SCAN": 77.82, "HSE06": 77.72, "PBEsol": 77.76}, "shifts": [{"from": "the substrate's own line", "eV": {"r²SCAN": 0.28, "HSE06": 0.31, "PBEsol": 0.28}, "initial-state_part_in_r²SCAN_eV": 0.08, "final-state_part_in_r²SCAN_eV": 0.2}], "in_r²SCAN": {"bader_charge_without_and_with_the_hole_e": [2.4, 2.67], "range_of_the_like_atoms'_initial-state_shifts_from_this_one_eV": [0.0, 0.18], "correction_for_the_hole's_images_already_included_eV": 3.26}}, {"line": "N 1s", "atom": "N4", "which_is": "surface N bonded to H and 3 Al", "atoms_like_it_with_itself": 1, "bond_lengths_ang": {"H": [1.02], "Al": [1.88, 1.9, 1.92]}, "height_over_the_clean_face's_outermost_heavy_atom_ang": 0.0, "binding_energy_eV": {"r²SCAN": 402.28, "HSE06": 402.29, "PBEsol": 402.43}, "shifts": [{"from": "the substrate's own line", "eV": {"r²SCAN": 1.17, "HSE06": 1.17, "PBEsol": 1.07}, "initial-state_part_in_r²SCAN_eV": 0.44, "final-state_part_in_r²SCAN_eV": 0.73}], "in_r²SCAN": {"bader_charge_without_and_with_the_hole_e": [-2.02, -1.59], "correction_for_the_hole's_images_already_included_eV": 3.26}}], "agreement_of_the_functionals": {"shifts_whose_sign_they_agree_on": 6, "shifts_whose_sign_they_disagree_on": 0, "their_mean_span": "0.10 eV, or 5% of the shifts' mean size"}, "clean_face's_top_atoms'_binding_energies_in_r²SCAN_eV": ["N bonded to 3 Al, 0.0 Å deep: 400.17", "Al bonded to 3 N, 0.2 Å deep: 78.31", "Al bonded to 4 N, 0.8 Å deep: 77.14", "N bonded to 4 Al, 0.8 Å deep: 401.69"], "structure": {"about": "In Å, with z along the outward normal. The atoms with lines are numbered, and the rest of the species and the slab's nearest atoms follow.", "cell_ang": [[10.556, 0.0, 0.0], [-4.685, 8.773, 0.0], [0.0, 0.0, 22.0]], "atoms": ["N1 0.00 0.00 0.00", "N2 1.15 0.92 0.06", "Al3 -1.01 0.30 -1.72", "N4 0.82 3.28 -1.72", "H 1.84 0.48 0.65", "H 0.31 -0.98 -0.07", "H -0.54 0.11 0.86", "H 0.65 3.48 -0.73", "N -1.92 1.86 -1.70", "N 0.60 0.38 -2.66", "Al 1.94 4.56 -2.52", "Al 1.63 1.55 -1.66", "Al -0.87 3.05 -2.55", "N -2.10 -1.06 -2.50", "N 6.31 6.23 -1.70", "Al -9.07 -1.28 -2.54", "Al -3.55 1.62 -2.47", "N 3.31 1.84 -2.50", "N 2.16 4.04 -4.34", "N -7.58 -4.02 -2.57", "Al 0.32 0.92 -4.40", "N -0.56 2.60 -4.37", "N -4.85 -2.55 -2.55", "Al -2.39 -0.53 -4.35", "N 3.55 4.76 -1.69", "N -7.42 -1.07 -1.74", "Al 4.65 6.03 -2.45", "Al -3.83 -1.15 -1.92", "Al -6.59 -2.60 -1.97", "Al 4.37 3.21 -1.91", "Al 0.53 3.84 -5.24"]}, "run_times": ["the ground state of a slab in VASP, in PBEsol and then r²SCAN and then HSE06, with its answer to a field (102 atoms): 666 s on 16 vCPUs (Intel Xeon).", "a core hole of a slab in VASP, in PBEsol and then r²SCAN and then HSE06, 4 runs (102 atoms): 289 to 333 s each on 16 vCPUs (Intel Xeon)."]}